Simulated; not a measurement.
{"formula": "Rb2NbCl6", "space_group": "I4/mmm", "property": "band gap", "method": {"name": "HSE06, without phonons or spin–orbit coupling", "program": "dft", "known_error": "In our one test on a magnet of a 4d or 5d metal HSE06's gap was about 2 eV wider than the measured one, and in 44 magnetic insulators of 3d metals it missed by 0.7 eV on average."}, "notes": ["Whether the gap is direct is judged in the zone of the magnetic cell, which is twice as large as the crystal's primitive cell and folds its bands.", "An atomic sphere holds only a third to three quarters of a 4d or 5d ion's spin.", "The remaining notes are on the crystal's structure and ground state.", "r²SCAN+rVV10 can choose the wrong magnetic order, or give one to a crystal that really has none."], "values": {"band_gap_eV": 1.58, "gap_type": "direct", "least_direct_gap_eV": 1.58, "sizes_of_the_largest_moments_within_atomic_spheres_μB": {"Nb": 0.63}}, "structure": {"cell": {"a": 7.217, "c": 9.487}, "sites": [["Rb", "4d", 0, 0.5, 0.25], ["Nb", "2a", 0, 0, 0], ["Cl", "4e", 0, 0, 0.2507], ["Cl", "8h", 0.2393, 0.2393, 0]], "relaxed_in": "r²SCAN+rVV10", "starting_structure": "a calculated one from the Materials Project"}, "ground_state": {"method": "r²SCAN+rVV10", "program": "dft", "energy_above_hull_meV_per_atom": 0, "band_gap_eV": 0.4, "magnetic_order": "antiferromagnetic"}, "run_times": {"this_property": ["HSE06 single point with band energies (18 atoms, 16 k-points, bands at 4 k-points, spin-polarised): 27 s on 16 vCPUs (AMD EPYC)."]}}